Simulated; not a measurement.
{"what": "The least recoil energy that knocks N off a surface, as in sputtering and in the ion step of plasma atomic layer etching", "surface": "bare Cu(111), then modified (added N: 4 in the cell, or 6.1 per nm²)", "kick": "It's given to the N atom, along the outward normal.", "series": "Other records change the material, its ending, the modifier, its coverage, the kicked atoms or the angle.", "method": "Born–Oppenheimer molecular dynamics in plane-wave PAW DFT, with r²SCAN in VASP, a cutoff of 400 eV and no dipole correction. It has a shifted 2×2 mesh, Gaussian smearing of 0.2 eV, whose free energy it follows, and the PAW files Cu and N.", "search": "The kicked atoms are given one common velocity, and the rest start still, at 0 K. Velocity Verlet moves them on VASP's forces, with no thermostat and a time step that keeps each move under about 0.1 Å. As bonds stretch, the electrons are solved again from spin-polarised starts, and a lower state is taken. A trial near the threshold then goes back to about where that state became the lower. The energy that it still gains is added to the outward motion of the kicked atoms and their ligands. A trial ends once the leading atom has turned back, or has come clear, with whatever it carries, by 2.5 Å more than the covalent radii's sum and at least 4 Å, or by 0.8 Å less once it's over the whole slab and pulled by under 0.2 eV/Å. One that does neither in 1.6 ps or 700 steps, or that nears the slab's next image, counts as not leaving. One that is clear counts as leaving if it has energy to spare. That is its kinetic energy along the normal, less the binding that remains and the numerical drift of the total energy, of which a hot molecule, or one with atoms that weren't kicked, is charged only its rise's share. The binding comes from the slab and the fragment calculated apart, each neutral and as it stands. Kicks are tried until one that takes it off and one that doesn't lie within 6%. That assumes that a stronger kick never does less, which can fail where the atom runs into others or can take them with it. Where that seemed likely, a weaker kick was tried too.", "limits": "This is one site and one direction, and counts only the first flight. What leaves is taken to be neutral, and the electrons stay in their lowest state that was found. Their total spin is free to change, which a real flight may be too quick for, and would then cost more. There are no vibrations, which would spread the threshold, and no spin–orbit coupling, which would lower it for a heavy open-shell atom. It isn't the ion energy at which sputtering begins, since an ion passes on only part of its energy, and that has to be turned outwards.", "check_against_measurements": "Three thresholds in r²SCAN were checked against electron-beam damage. A threshold's largest part is the energy to free an atom, which was checked by 24 elements' cohesive energies, without zero-point or spin–orbit terms. In r²SCAN those are a mean of 0.36 eV (6%) off, and the differences between elements 0.51 eV (25%), of which 94% have the right sign. The three thresholds meet the marks that were set beforehand, but those differences miss theirs, of 20%, so a comparison between elemental solids is rough. Its bonds to other elements weren't checked.", "slab": "Cu₆₀N₄, over 66 Å². The slab was cut from the bulk crystal, with 5 atomic layers. The lowest 2 are held at the bulk's places. The modified layer is the lowest, in r²SCAN+rVV10 in our DFT code, of those that learned potentials proposed after 5,617 trial structures. A plasma leaves a layer that is less ordered, and often thicker. Its lattice is r²SCAN+rVV10's, from our DFT code. Its free atoms were relaxed in r²SCAN in VASP, to a largest force of 0.04 eV/Å.", "threshold_in_r²SCAN": {"eV": 6.02, "between_eV": [5.917, 6.124], "found": "as the middle of those two kicks, to within 1.7%", "the_N_leaves_just_above_it_as": "N", "ratio_to_the_frozen_removal_energy": 1.13}, "the_kicked_atoms": {"about": "In r²SCAN, before the kick. Bonds are judged by distance, up to 1.25 times the covalent radii's sum, but none is counted between a compound's cations, and only one for an H on a non-metal. Bader's charges scatter by about 0.1 e between like atoms.", "kicked_mass_Da": 14.0, "depth_of_the_N_under_the_highest_atom_Å": 0.16, "bonds_to_the_rest_Å": {"N–Cu": [1.82, 1.85, 1.89, 1.9]}, "Bader_charges_e": {"the_kicked_N": -1.08, "mean_of_the_atoms_that_hold_it": {"Cu": 0.44}}}, "frozen_removal_energy": {"about": "The energy to take the kicked atoms far away with every atom frozen, theirs and the slab's, as single points on the r²SCAN structure. The slab and the free atoms are each neutral, and each the lowest that a few starting spins led to. The other methods start from r²SCAN's electronic states, and only rVV10 has long-range dispersion. Nothing relaxes, so it's more than a desorption energy.", "eV": {"r²SCAN": 5.35, "r²SCAN+rVV10": 5.47, "PBEsol": 6.11, "RPBE": 4.83}, "the_methods": "agree that it costs energy", "spread_eV": 1.27, "spread_%_of_r²SCAN's": 23.8, "moments_in_r²SCAN_μB": {"free N": 3, "the slab that is left": 0.0}}, "trials_in_r²SCAN": [{"kick_eV": 5.917, "outcome": "the N turned back", "after_fs": 168, "steps_calculated": 71, "highest_rise_Å": 3.43, "gained_by_changes_of_spin_state_eV": 0.01, "drift_of_the_total_energy_%_of_the_kick": 1.0}, {"kick_eV": 6.124, "outcome": "N leaves", "after_fs": 112, "steps_calculated": 52, "highest_rise_Å": 4.07, "kinetic_energy_along_the_normal_eV": 0.3, "binding_that_remains_eV": 0.03, "spare_eV": 0.21, "gained_by_changes_of_spin_state_eV": 0.01, "drift_of_the_total_energy_%_of_the_kick": 1.1}, {"kick_eV": 6.338, "outcome": "N leaves", "after_fs": 91, "steps_calculated": 46, "highest_rise_Å": 3.98, "kinetic_energy_along_the_normal_eV": 0.6, "binding_that_remains_eV": 0.03, "spare_eV": 0.53, "gained_by_changes_of_spin_state_eV": 0.01, "drift_of_the_total_energy_%_of_the_kick": 0.7}, {"kick_eV": 6.79, "outcome": "N leaves", "after_fs": 70, "steps_calculated": 43, "highest_rise_Å": 3.8, "kinetic_energy_along_the_normal_eV": 1.18, "binding_that_remains_eV": 0.03, "spare_eV": 1.08, "gained_by_changes_of_spin_state_eV": 0.01, "drift_of_the_total_energy_%_of_the_kick": 1.0}, {"kick_eV": 7.791, "outcome": "N leaves", "after_fs": 53, "steps_calculated": 41, "highest_rise_Å": 3.65, "kinetic_energy_along_the_normal_eV": 2.26, "binding_that_remains_eV": 0.04, "spare_eV": 2.19, "gained_by_changes_of_spin_state_eV": 0.01, "drift_of_the_total_energy_%_of_the_kick": 0.4}], "the_slowest_flight_that_left": {"about": "In r²SCAN, after the kick of 6.124 eV. The rise, the kinetic energy and the pull are along the normal, for the centre of mass of the kicked atoms with any ligands that hung on them, less any that have broken away. Their moment is that within the PAW spheres, which hold only part of it.", "columns": ["fs", "rise_Å", "kinetic_energy_eV", "the_cell's_potential_energy_eV", "pull_back_eV_per_Å", "moment_μB"], "rows": [[5.98, 0.54, 5.37, 0.75, 2.72, 0.0], [12.76, 1.07, 3.53, 2.53, 3.62, 0.59], [19.92, 1.5, 2.01, 3.92, 3.09, 1.03], [31.91, 2.02, 1.0, 4.76, 0.86, 1.62], [47.44, 2.54, 0.65, 5.07, 0.51, 1.79], [64.29, 3.0, 0.47, 5.27, 0.31, 1.86], [86.74, 3.53, 0.35, 5.43, 0.16, 1.89], [109.2, 4.01, 0.31, 5.52, 0.05, 1.92]], "hardest_pull_eV_per_Å": 3.98, "at_a_rise_of_Å": 0.89, "as_N_comes_clear": {"angle_from_the_normal_deg": 28, "kinetic_energy_of_its_sideways_motion_eV": 0.08, "kinetic_energy_of_the_slab_eV": 0.27, "largest_move_of_an_atom_of_the_slab_Å": 0.49}}, "least_energy_of_a_particle_that_could_give_the_kick": {"about": "By the kinematics of one elastic head-on collision, from the r²SCAN threshold. They hold only for one direct hit from behind the atom, as by an electron that has crossed a thin foil, and aren't thresholds for a plasma's ions.", "an_ion_eV": {"He": 8.71, "Ne": 6.22, "Ar": 7.83, "Kr": 12.3, "Xe": 17.3}, "an_electron_keV": 37.1}, "tests_of_the_method": {"The frozen removal energy in r²SCAN on a shifted 4×4 mesh": {"eV": 5.36, "difference_eV": 0.01, "difference_%": 0.2}}, "structure": {"about": "In Å, with atoms counted from 0.", "cell": [[8.721, 0.0, 0.0], [-4.36, 7.553, 0.0], [0.0, 0.0, 23.4]], "symbols": ["Cu", "Cu", "Cu", "Cu", "Cu", "Cu", "Cu", "Cu", "Cu", "Cu", "Cu", "Cu", "Cu", "Cu", "Cu", "Cu", "Cu", "Cu", "Cu", "Cu", "Cu", "Cu", "Cu", "Cu", "Cu", "Cu", "Cu", "Cu", "Cu", "Cu", "Cu", "Cu", "Cu", "Cu", "Cu", "Cu", "Cu", "Cu", "Cu", "Cu", "Cu", "Cu", "Cu", "Cu", "Cu", "Cu", "Cu", "Cu", "Cu", "Cu", "Cu", "Cu", "Cu", "Cu", "Cu", "Cu", "Cu", "Cu", "Cu", "Cu", "N", "N", "N", "N"], "positions": [[-1.454, 2.518, 2.0], [-1.454, 5.035, 2.0], [-3.634, 6.294, 2.0], [0.727, 1.259, 2.0], [0.727, 3.776, 2.0], [2.907, 0.0, 2.0], [2.907, 2.518, 2.0], [2.907, 5.035, 2.0], [0.727, 6.294, 2.0], [5.087, 1.259, 2.0], [5.087, 3.776, 2.0], [7.267, 0.0, 2.0], [-0.727, 1.259, 4.056], [-0.727, 3.776, 4.056], [-2.907, 5.035, 4.056], [1.454, 0.0, 4.056], [1.454, 2.518, 4.056], [-0.727, 6.294, 4.056], [3.634, 1.259, 4.056], [3.634, 3.776, 4.056], [1.454, 5.035, 4.056], [5.814, 0.0, 4.056], [5.814, 2.518, 4.056], [3.634, 6.294, 4.056], [-0.008, -0.031, 6.101], [-0.023, 2.518, 6.168], [-2.204, 3.721, 6.138], [-2.188, 6.302, 6.095], [2.189, 1.256, 6.149], [0.025, 5.02, 6.073], [-3.608, 6.219, 8.188], [0.694, 1.168, 8.092], [-1.444, 2.506, 8.488], [-1.376, 5.031, 8.0], [2.881, -0.074, 8.301], [0.717, 3.767, 8.274], [-2.189, 4.698, 10.12], [1.474, -0.449, 10.422], [-0.85, 0.877, 10.733], [-0.246, 3.816, 11.123], [-0.444, 6.301, 10.443], [1.149, 1.982, 10.214], [2.166, 3.766, 6.142], [2.18, 6.291, 6.122], [-0.026, 7.536, 6.112], [-0.023, 10.072, 6.112], [4.354, 5.023, 6.126], [2.19, 8.815, 6.148], [-1.505, 10.098, 8.239], [2.864, 5.081, 8.174], [0.729, 6.294, 8.17], [0.657, 8.822, 8.077], [5.076, 3.776, 8.193], [2.914, 7.541, 8.191], [-0.958, 8.747, 10.305], [5.382, 2.654, 10.451], [2.086, 4.094, 10.515], [2.396, 6.267, 11.519], [1.317, 7.794, 10.052], [4.229, 5.099, 10.354], [3.664, 3.186, 10.017], [0.853, 5.252, 11.359], [4.163, 6.777, 11.239], [-1.505, 2.62, 10.513]], "held_atoms": [0, 1, 2, 3, 4, 5, 6, 7, 8, 9, 10, 11, 12, 13, 14, 15, 16, 17, 18, 19, 20, 21, 22, 23], "kicked_atoms": [61], "direction_of_the_kick": [0, 0, 1], "moves_of_over_0.2_Å_by_the_end_of_the_trial_at_6.124_eV": {"Cu 39": [0.19, 0.24, 0.33], "Cu 57": [-0.34, -0.18, 0.3], "N 61": [0.84, -0.14, 4.07], "N 62": [-0.34, 0.03, -0.09], "N 63": [0.16, 0.25, 0.18]}}, "run_times": ["r²SCAN relaxation in VASP (64 atoms): 2,164 s on 32 vCPUs (AMD EPYC).", "single point in VASP (r²SCAN), 8 runs (63 to 64 atoms): 324 to 1,243 s each on 32 vCPUs (AMD EPYC, Intel Xeon).", "single points of a free atom or molecule in VASP, in several spin states (r²SCAN) (1 atoms): 18 s on 16 vCPUs (AMD EPYC).", "a leg of a r²SCAN trajectory in VASP, 12 runs (64 atoms): 1,621 to 5,941 s each on 32 vCPUs (AMD EPYC, Intel Xeon).", "single points in VASP (r²SCAN, r²SCAN+rVV10, PBEsol, RPBE), 2 runs (63 to 64 atoms): 513 to 628 s each on 32 vCPUs (AMD EPYC).", "single points of a free atom or molecule in VASP, in several spin states (r²SCAN, r²SCAN+rVV10, PBEsol, RPBE) (1 atoms): 28 s on 16 vCPUs (AMD EPYC).", "r²SCAN single point in VASP, with Bader's charges by critic2 (64 atoms): 330 s on 32 vCPUs (Intel Xeon)."]}